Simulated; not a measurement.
{"formula": "In7AlAs8", "space_group": "F-43m", "property": "surface energy and band edges", "of": {"face": "(3 1 1)", "terminations": ["half a plane of As, with As at 0.12 Å beneath it as cut", "half a plane of As, with In3Al at 1.30 Å beneath it as cut"]}, "method": {"name": "r²SCAN+rVV10 on a slab", "program": "dft"}, "notes": ["The cut leaves half of one plane on each side, and a face that ends in a whole plane can have very different values.", "The cut breaks 9.5 In–As (2.61 to 2.64 Å) and 0.4 Al–As (2.50 Å) bonds per nm², for the two new faces together.", "The slab's two sides differ, so its energy and stress are their means, and any pair of numbers is in the order of the terminations.", "The slab is bare and stoichiometric. A learned potential (PET-OMat) chose its cut."], "caution": "Some of these results are doubtful; see the notes after them.", "structure": {"cell": {"a": 12.055}, "sites": [["In", "4a", 0, 0, 0], ["In", "24g", 0.0007, 0.25, 0.25], ["Al", "4b", 0.5, 0.5, 0.5], ["As", "16e", 0.3804, 0.3804, 0.3804], ["As", "16e", 0.875, 0.875, 0.875]], "relaxed_in": "r²SCAN+rVV10", "starting_structure": "an ordered model of a disordered alloy, made by putting other elements into a structure from the Materials Project or the Crystallography Open Database and relaxing it with the learned potential PET-OMat", "slab": {"atoms": 160, "thickness_A": 18.2, "surface_cell": {"a": 14.76, "b": 17.05, "gamma": 73.2}}}, "values": {"mean_surface_energy_J_per_m2": null, "ionisation_energy_eV": null, "electron_affinity_eV": null}, "ground_state": {"method": "r²SCAN+rVV10", "program": "dft", "energy_above_hull_meV_per_atom": 8, "magnetic_order": "none"}, "notes_on_the_results": {"notes": ["As cut, the slab seems to have an electric field inside, from a polar cut or from charge that passes between its sides, and it wasn't relaxed. Another termination of this face needn't have one. Such a field tilts a slab's levels, and makes its energy depend on its thickness. So its figures are unreliable, and none is given as a value.", "The remaining notes are on the crystal's structure and ground state.", "In r²SCAN+rVV10, a gap as narrow as this crystal's is often half the real one, or less."], "on_the_method": {"known_error": "None applies, since it gives no value."}}, "run_times": {"this_property": ["The learned potential PET-OMat, first guess at the structure, which DFT may not use (16 atoms): 7 s on 4 vCPUs (AMD EPYC).", "The learned potential PET-OMat, screening and relaxations of candidate slabs, 4 runs (at most 128 atoms): from 92 s (1 face) to 3.8 min (7 faces) on 16 vCPUs (AMD EPYC), summing to 9.3 min.", "r²SCAN+rVV10 single point, 19 runs: from 21 s (32 atoms, 16 k-points, cell with vacuum) to 6.5 min (96 atoms, 28 k-points, cell with vacuum) on 16 vCPUs (AMD EPYC), summing to 40 min.", "r²SCAN+rVV10 single point, 5 runs: from 31 s (32 atoms, 4 k-points, cell with vacuum) to 52 s (16 atoms, 80 k-points) on 4 vCPUs (AMD EPYC), summing to 3.7 min.", "r²SCAN+rVV10 single point (160 atoms, 16 k-points, cell with vacuum): 11 min on 32 vCPUs (AMD EPYC).", "r²SCAN+rVV10 relaxation in a fixed cell, 4 runs (cell with vacuum): from 20 s (32 atoms, 9 k-points, 4 steps) to 1.7 min (80 atoms, 6 k-points, 5 steps) on 16 vCPUs (AMD EPYC), summing to 3.6 min.", "r²SCAN+rVV10 single point with band energies, 2 runs (cell with vacuum): 39 s (48 atoms, 16 k-points, bands at 11 k-points) and 3.3 min (80 atoms, 12 k-points, bands at 14 k-points) on 16 vCPUs (AMD EPYC).", "r²SCAN+rVV10 single point with band energies (16 atoms, 4×4×4 k-mesh, bands at 1 k-point): 15 s on 4 vCPUs (AMD EPYC).", "HSE06 single point (16 atoms, 4×4×4 k-mesh): 49 s on 16 vCPUs (AMD EPYC).", "HSE06 single point, 2 runs (4 k-points, cell with vacuum): 9.9 min (32 atoms) and 65 min (48 atoms) on 16 vCPUs (AMD EPYC).", "Together these used 41 vCPU-hours.", "These runs were for 6 cuts of its faces together."]}}